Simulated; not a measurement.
{"formula": "Mg4TaNb3N8", "space_group": "R-3m", "property": "orbital make-up of the electronic states", "method": {"name": "r²SCAN, with Löwdin's projections of the states", "program": "our DFT code", "known_error": "In our tests on 61 crystals, our DFT code and VASP agreed within 0.05 eV on a centre and 1 point on a share nine times in ten, but another choice of orbitals often changes a share by 10 to 60% of itself, and typically moves a centre by 0.1 eV, or by 0.3 for an early metal's d and 0.7 for a metal's p."}, "notes": ["Our DFT code projects the states on free atoms' orbitals, made orthogonal by Löwdin's method, and our own script averages over energy, so counts and shares are approximate.", "A shell's centre is the mean energy of the middle 80% of its filled states, over all its element's atoms, and its marks are the means around their 10% and 90% points. Its count includes its share of the bonds, so a formally empty shell has one too.", "What a shell has below the lowest energy that is counted, as in the 2s bands of N, O and F, is left out, so its count can be short.", "Energies are from the Fermi level, and states are counted down to −12 eV. A shell may have gaps between its marks, so its centre is a mean and needn't be a level. Weight in a distant band can pull a mark far out, and the centre too.", "Densities of states are of both spins, and are converged to about 5%, except beside narrow peaks and in dips. Those at the Fermi level are averaged over about 0.1 eV, so beside a steep edge they take in its tail.", "The rest of the states lies in shells that aren't named, such as most elements' outer s, or in no orbital, as between the atoms. Most metals' empty p shells aren't projected on, so their neighbours' counts and shares take in part of that weight.", "These states are calculated without spin–orbit coupling, which would split Ta 5d."], "values": {"filled_shells": {"Ta 5d": {"electrons_per_atom": 2.9, "centre_eV": -5.1, "lower_mark_eV": -7.3, "upper_mark_eV": -0.9}, "Nb 4d": {"electrons_per_atom": 3.2, "centre_eV": -4.58, "lower_mark_eV": -7.2, "upper_mark_eV": -0.4}, "N 2p": {"electrons_per_atom": 4.4, "centre_eV": -4.76, "lower_mark_eV": -7.0, "upper_mark_eV": -2.8}}, "states_at_the_fermi_level_per_eV_per_atom": 0.3, "mean_states_per_eV_per_atom_in_ranges_from_the_fermi_level": {"−1.5 to 0 eV": 0.16, "−0.3 to 0 eV": 0.28, "0 to 0.3 eV": 0.34, "0 to 1.5 eV": 0.35}, "shares_at_the_fermi_level_percent": {"Nb 4d": 54, "N 2p": 28, "Ta 5d": 12, "the rest": 6}, "states_at_the_fermi_level_per_eV_per_atom_of_its_element": {"Ta 5d": 0.59, "Nb 4d": 0.88, "N 2p": 0.17}}, "structure": {"cell": {"a": 6.104, "c": 15.495}, "sites": [["Mg", "3a", 0, 0, 0], ["Mg", "9e", 0.5, 0, 0], ["Ta", "3b", 0, 0, 0.5], ["Nb", "9d", 0.5, 0, 0.5], ["N", "6c", 0, 0, 0.2486], ["N", "18h", 0.1649, 0.8351, 0.5811]], "relaxed_in": "r²SCAN", "starting_structure": "a calculated one from the Alexandria database"}, "ground_state": {"method": "r²SCAN", "program": "our DFT code", "energy_above_hull_meV_per_atom": 105, "magnetic_order": "none"}, "notes_on_the_results": {"notes": ["Within 1.5 eV of the Fermi level the density of states, per eV and atom and averaged over about 0.1 eV, is highest (0.48) at +0.35 eV. Within 1.5 eV of the Fermi level it is lowest (0.033) at the lower end of that range."]}, "run_times": {"this_property": ["Our DFT code, r²SCAN single point with density of states (16 atoms, 7×7×7 k-mesh, 13×13×13 k-mesh for the density of states): 21 s on 16 vCPUs (AMD EPYC)."]}}